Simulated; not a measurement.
{"formula": "Ho4B6O15", "space_group": "C2/c", "property": "Bader charges", "method": {"name": "r²SCAN, with Bader's analysis of the density", "program": "our DFT code", "known_error": "In our tests on ten compounds of lanthanides with 4f in the core, our DFT code's charge on the lanthanide was 0.03 to 0.08 e higher than VASP's, and no other element's differed by more."}, "notes": ["Sites are numbered by element in the order of the structure's list, and are given only where an element's atoms differ by 0.05 e or more.", "A Bader charge is not an oxidation state: in a salt it's usually smaller, and in an alloy it also counts how the atoms share the space.", "Our own script averages the atoms' charges, and gives any maximum of the density on a bond between two like atoms of a non-metal or metalloid to those atoms.", "The remaining notes are on the crystal's structure and ground state.", "The measured crystal that matches it was made under high pressure, and may be only metastable at normal pressure.", "Ho is calculated as trivalent, with its 4f electrons held in the core, so their moment and levels are left out. Its PAW file is pslibrary's, regenerated with an added f projector that was set by agreement with VASP.", "The gap in r²SCAN is usually too narrow, but the 4f levels that are left out, above all Pr's and Tb's, can really lie inside a wide gap, and make the real one narrower still."], "structure": {"cell": {"a": 11.618, "b": 4.353, "c": 18.677, "beta": 96.58}, "sites": [["Ho", "8f", 0.1343, 0.2024, 0.0995], ["Ho", "8f", 0.1368, 0.2124, 0.3038], ["B", "8f", 0.0682, 0.2706, 0.6945], ["B", "8f", 0.0962, 0.2949, 0.9128], ["B", "8f", 0.169, 0.19, 0.4747], ["O", "4e", 0, 0.8693, 0.25], ["O", "8f", 0.0148, 0.1751, 0.621], ["O", "8f", 0.0653, 0.4025, 0.1971], ["O", "8f", 0.084, 0.3717, 0.43], ["O", "8f", 0.1279, 0.1222, 0.9795], ["O", "8f", 0.1819, 0.1308, 0.7039], ["O", "8f", 0.1794, 0.261, 0.861], ["O", "8f", 0.2096, 0.2968, 0.5499]], "relaxed_in": "r²SCAN", "starting_structure": "a measured one from the Crystallography Open Database"}, "values": {"mean_charges_e": {"Ho": 2.26, "B": 2.43, "O": -1.58}, "charges_of_unlike_sites_e": {"O1": -1.59, "O2": -1.6, "O3": -1.53, "O4": -1.62, "O5": -1.62, "O6": -1.53, "O7": -1.53, "O8": -1.6}, "mean_basin_volumes_Å3": {"Ho": 12.8, "B": 1.2, "O": 11.8}}, "ground_state": {"method": "r²SCAN", "program": "our DFT code", "energy_above_hull_meV_per_atom": 32, "magnetic_order_without_4f_moments": "none"}, "run_times": {"this_property": ["Our DFT code, r²SCAN single point with Bader charges (50 atoms, 96 k-points): 62 s on 16 vCPUs (AMD EPYC)."]}}